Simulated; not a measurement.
{"formula": "Hf8Ni3Ag", "space_group": "P4/mmm", "property": "relaxed structure and formation energy", "method": {"name": "r²SCAN", "program": "dft", "known_error": "On magnetic metals in our tests, it missed measured formation enthalpies by 0.08 eV per atom and volumes by 2% on average. Its competing phases and elements may have used any of our builds. Put on one zero, their energies agreed within 0.13 meV per atom in nine of ten, but about one magnetic run in fifty ended in another state."}, "notes": ["A learned potential took the relaxation's first steps, and DFT finished it. No distortion of lower symmetry was looked for, except any that an order of spins or orbitals brings, so the crystal may be unstable against one.", "The values with spin–orbit coupling rest on a further run, with no atom moved and the spins started along c. All the others leave it out.", "The hull is built from a list of measured and predicted phases of these elements, in the same method. Most of those were relaxed by a learned potential and then loosely by DFT, which in a few left the potential's cell as it was.", "In our tests the cohesive energies of 22 transition metals missed by 0.4 eV per atom on average, and a compound carries its elements' errors in proportion.", "The states at the Fermi level are averaged over about 0.1 eV.", "A label such as Hf1 counts that element's sites, in the structure's order.", "The formation energy is relative to hcp Hf, ferromagnetic fcc Ni and fcc Ag.", "Our list of phases has no other structure of this formula, so none was compared."], "caution": "Some of these results are doubtful; see the notes after them.", "values": {"formation_energy_eV_per_atom": -0.237, "energy_above_hull_meV_per_atom": 40, "cohesive_energy_eV_per_atom": 5.88, "band_gap_eV": 0.0, "states_at_fermi_level_per_eV_per_atom": 0.66, "unenhanced_sommerfeld_coefficient_mJ_per_K2_per_mol_of_atoms": 1.55, "density_g_per_cm3": 12.86, "volume_Å3_per_atom": 18.43, "magnetic_order": "antiferromagnetic", "kind_of_order_is_decided_in_this_method": false, "net_moment_μB_per_formula_unit": 0.0, "formation_energy_with_spin_orbit_eV_per_atom": -0.243, "band_gap_with_spin_orbit_eV": 0.0, "states_at_fermi_level_with_spin_orbit_per_eV_per_atom": 0.65, "dimensions_of_bonding": 3, "is_polar": false, "nearest_neighbours_Å": {"Hf–Ni": 2.75, "Hf–Ag": 3.0}, "neighbours": {"Hf1, Hf2 and Hf3": "4 Ni at 2.75 to 2.77 Å and 9 Hf at 3.05 to 3.21 Å", "Hf4": "4 Ag at 3.00 Å and 8 Hf (4 at 3.05 and 4 at 3.18 Å)", "Ni1 and Ni2": "8 Hf at 2.75 to 2.77 Å and 4 Ni at 3.18 Å", "Ag": "8 Hf at 3.00 Å and 4 Ag at 3.18 Å [cuboctahedron]"}, "lowest_mixture_of_other_formulas": [{"formula": "HfNi", "space_group": "Cmcm", "share_of_atoms": 0.5, "formation_energy_eV_per_atom": -0.5, "structure_is_from": "the Materials Project"}, {"formula": "Hf2Ag", "space_group": "I4/mmm", "share_of_atoms": 0.25, "formation_energy_eV_per_atom": -0.105, "structure_is_from": "the Materials Project"}, {"formula": "Hf", "share_of_atoms": 0.25}], "energy_above_that_mixture_meV_per_atom": 40}, "structure": {"cell": {"a": 3.179, "c": 21.878}, "sites": [["Hf", "2g", 0, 0, 0.1682], ["Hf", "2g", 0, 0, 0.3147], ["Hf", "2h", 0.5, 0.5, 0.0733], ["Hf", "2h", 0.5, 0.5, 0.409], ["Ni", "1a", 0, 0, 0], ["Ni", "2h", 0.5, 0.5, 0.2424], ["Ag", "1b", 0, 0, 0.5]], "relaxed_in": "r²SCAN", "before_relaxation": {"source": "a calculated one, made by putting other elements into a structure from the Materials Project or the Crystallography Open Database and relaxing it with the learned potential PET-OMat", "space_group": "P4/mmm", "cell": {"a": 3.176, "c": 22.164}, "sites": [["Hf", "2g", 0, 0, 0.168], ["Hf", "2g", 0, 0, 0.3151], ["Hf", "2h", 0.5, 0.5, 0.0735], ["Hf", "2h", 0.5, 0.5, 0.4089], ["Ni", "1a", 0, 0, 0], ["Ni", "2h", 0.5, 0.5, 0.2424], ["Ag", "1b", 0, 0, 0.5]]}}, "notes_on_the_results": {"notes": ["The magnetic order is undecided, since the lowest states are too close to rank with confidence. Only some starts reach its moments, and DFT often gives such a metal moments that the real one lacks, so this one's may not be real."]}, "run_times": {"relaxation_and_ground_state": ["The learned potential PET-OMat, first guess at the structure, which DFT may not use (12 atoms): 11 s on 4 vCPUs (AMD EPYC).", "r²SCAN single point, 10 runs (12 atoms): from 16 s (144 k-points, light settings) to 87 s (144 k-points, spin-polarised, light settings) on 4 vCPUs (Intel Xeon), summing to 6.9 min.", "r²SCAN single point, 5 runs (24 atoms, spin-polarised): from 20 s (128 k-points, light settings) to 2.2 min (256 k-points) on 16 vCPUs, summing to 7.1 min.", "r²SCAN relaxation (12 atoms, 162 k-points, 5 steps): 20 s on 16 vCPUs (Intel Xeon).", "r²SCAN single point with band energies (24 atoms, 256 k-points, bands at 75 k-points, spin-polarised): 3.4 min on 16 vCPUs (Intel Xeon).", "r²SCAN single point with density of states (24 atoms, 50 k-points, 400-point k-mesh for the density of states, spin-polarised): 1.8 min on 16 vCPUs (Intel Xeon).", "r²SCAN+SOC single point with density of states (24 atoms, 50 k-points, 400-point k-mesh for the density of states): 2.9 min on 16 vCPUs (AMD EPYC).", "Together these used 4.6 vCPU-hours."]}}